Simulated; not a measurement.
{"material": "amorphous Be₀.₈La₀.₂O₀.₆₇N₀.₂₉ on 4H-SiC", "family": "amorphous insulators on GaN and silicon carbide", "design": {"channel": "4H-SiC", "host": "Be", "guest": "La", "share": 0.2, "nitrogen": 0.3}, "what": "one periodic stack of amorphous Be₀.₈La₀.₂O₀.₆₇N₀.₂₉ and 4H-SiC(0001), with two interfaces", "formula": "Be52La13C120H24N21O52Si120", "method": "Quenched from the melt with the learned potential PET-MAD, and partly relaxed in r²SCAN with the channel's inner planes held. The barriers use this stack's line-up, HSE06 edges for the channel, and dielectric-dependent PBE0 edges for the vibrating glass. The channel is two mirrored halves, whose backs are capped with hydrogen and face each other across a gap.", "check_against_measurements": {"summary": "Barriers for holes were compared with 18 photoemission values from three groups, mostly of simple oxides on GaN. A change of insulator within one group's values was 0.63 eV off, against 1.03 eV for predicting no change, but among the metal oxides alone it was hardly better than predicting no change. Barriers for electrons failed the same check (1.6 eV off, no better than no change), and oxynitrides, the interface's own dipole and the other properties are unchecked.", "properties": {"barrier for holes": {"bar": "missed, with an error in a change of 0.63 eV, where 0.5 was allowed and predicting no change gives 1.03", "least_change_taken_as_resolved": "0.65 eV"}}, "failed": {"barrier for electrons": "an error in a change of 1.63 eV, against a bar of 0.50 and 1.60 for predicting no change"}}, "known_limit": "Against 12 measured cases on GaN and SiC, ten of this method's conduction edges were within about 0.8 eV, as often high as low. MgO's was about 3 eV too low, and that of an oxide of Al and Ti 1.5 eV too high. So a change in the barrier for electrons between insulators was no better than predicting none.", "caveats": ["By our own rule, a cell is partly crystallised if its cations' strongest Bragg peak is over half a perfect crystal's. Glassy ones have 0.15 to 0.4 of it, and some lie between.", "The hybrid's gaps of these glasses can miss those of real films by about 2 eV either way. Silica's is 9.9 eV against a measured 8.9 (Afanas'ev and Stesmans, 2000), and MgO's barriers on GaN are 2.3 eV for holes and 0.1 for electrons, against a measured 1.2 and 2.8 (Supardan and colleagues, 2019)."], "quench_ps": 14.4, "partly_crystallised": false, "strongest_bragg_peak_of_the_cations": 0.148, "barriers_ev": {"electrons": 0.616, "holes": 1.395}, "r2scan_gap_at_one_k_point_ev": 2.518, "largest_force_left_ev_angstrom": 0.069, "structure_from_learned_potential": {"lattice_angstrom": [[9.228, 5.328, 0.0], [-9.228, 5.328, 0.0], [0.0, 0.0, 44.362]], "sites_fractional": [["Si", 0.989, 0.4868, 0.619], ["Si", 0.1716, 0.8271, 0.617], ["Si", 0.0075, 0.0065, 0.6188], ["Si", 0.1705, 0.3373, 0.6176], ["Si", 0.3337, 0.6623, 0.6172], ["Si", 0.3332, 0.1643, 0.6157], ["Si", 0.5014, 0.4996, 0.6178], ["Si", 0.6681, 0.831, 0.6155], ["Si", 0.4987, 0.9924, 0.6167], ["Si", 0.6582, 0.3261, 0.6167], ["Si", 0.8346, 0.6621, 0.6185], ["Si", 0.8288, 0.1611, 0.6178], ["C", 0.1615, 0.6562, 0.604], ["C", 0.3347, 0.997, 0.603], ["C", 0.1696, 0.1692, 0.6029], ["C", 0.3361, 0.5003, 0.6027], ["C", 0.499, 0.8293, 0.6023], ["C", 0.4984, 0.3315, 0.6027], ["C", 0.6704, 0.6651, 0.6034], ["C", 0.8372, 0.0001, 0.6037], ["C", 0.6636, 0.1624, 0.6035], ["C", 0.828, 0.4934, 0.6037], ["C", 0.0034, 0.8336, 0.6056], ["C", 0.9971, 0.3271, 0.604], ["Si", 0.1652, 0.6641, 0.5613], ["Si", 0.3336, 0.9994, 0.5606], ["Si", 0.1669, 0.1673, 0.5607], ["Si", 0.3338, 0.5002, 0.5608], ["Si", 0.4994, 0.8324, 0.5604], ["Si", 0.4998, 0.3334, 0.5605], ["Si", 0.6673, 0.6662, 0.561], ["Si", 0.8348, 0.0007, 0.561], ["Si", 0.6662, 0.1661, 0.5608], ["Si", 0.8323, 0.4988, 0.5611], ["Si", 0.0004, 0.8336, 0.5618], ["Si", 0.9995, 0.3323, 0.5613], ["C", 0.1667, 0.5, 0.5469], ["C", 0.3333, 0.8333, 0.5469], ["C", 0.1667, 1.0, 0.5469], ["C", 0.3333, 0.3333, 0.5469], ["C", 0.5, 0.6667, 0.5469], ["C", 0.5, 0.1667, 0.5469], ["C", 0.6667, 0.5, 0.5469], ["C", 0.8333, 0.8333, 0.5469], ["C", 0.6667, 1.0, 0.5469], ["C", 0.8333, 0.3333, 0.5469], ["C", 0.0, 0.6667, 0.5469], ["C", 0.0, 0.1667, 0.5469], ["Si", 0.1667, 0.5, 0.5042], ["Si", 0.3333, 0.8333, 0.5042], ["Si", 0.1667, 1.0, 0.5042], ["Si", 0.3333, 0.3333, 0.5042], ["Si", 0.5, 0.6667, 0.5042], ["Si", 0.5, 0.1667, 0.5042], ["Si", 0.6667, 0.5, 0.5042], ["Si", 0.8333, 0.8333, 0.5042], ["Si", 0.6667, 1.0, 0.5042], ["Si", 0.8333, 0.3333, 0.5042], ["Si", 0.0, 0.6667, 0.5042], ["Si", 0.0, 0.1667, 0.5042], ["C", 0.1667, 0.6667, 0.49], ["C", 0.3333, 0.0, 0.49], ["C", 0.1667, 0.1667, 0.49], ["C", 0.3333, 0.5, 0.49], ["C", 0.5, 0.8333, 0.49], ["C", 0.5, 0.3333, 0.49], ["C", 0.6667, 0.6667, 0.49], ["C", 0.8333, 0.0, 0.49], ["C", 0.6667, 0.1667, 0.49], ["C", 0.8333, 0.5, 0.49], ["C", 0.0, 0.8333, 0.49], ["C", 0.0, 0.3333, 0.49], ["Si", 0.1667, 0.6667, 0.4475], ["Si", 0.3333, 0.0, 0.4475], ["Si", 0.1667, 0.1667, 0.4475], ["Si", 0.3333, 0.5, 0.4475], ["Si", 0.5, 0.8333, 0.4475], ["Si", 0.5, 0.3333, 0.4475], ["Si", 0.6667, 0.6667, 0.4475], ["Si", 0.8333, 0.0, 0.4475], ["Si", 0.6667, 0.1667, 0.4475], ["Si", 0.8333, 0.5, 0.4475], ["Si", 0.0, 0.8333, 0.4475], ["Si", 0.0, 0.3333, 0.4475], ["C", 1.0, 0.5, 0.4334], ["C", 0.1667, 0.8333, 0.4334], ["C", 0.0, 0.0, 0.4334], ["C", 0.1667, 0.3333, 0.4334], ["C", 0.3333, 0.6667, 0.4334], ["C", 0.3333, 0.1667, 0.4334], ["C", 0.5, 0.5, 0.4334], ["C", 0.6667, 0.8333, 0.4334], ["C", 0.5, 1.0, 0.4334], ["C", 0.6667, 0.3333, 0.4334], ["C", 0.8333, 0.6667, 0.4334], ["C", 0.8333, 0.1667, 0.4334], ["Si", 1.0, 0.5, 0.3907], ["Si", 0.1667, 0.8333, 0.3907], ["Si", 0.0, 0.0, 0.3907], ["Si", 0.1667, 0.3333, 0.3907], ["Si", 0.3333, 0.6667, 0.3907], ["Si", 0.3333, 0.1667, 0.3907], ["Si", 0.5, 0.5, 0.3907], ["Si", 0.6667, 0.8333, 0.3907], ["Si", 0.5, 1.0, 0.3907], ["Si", 0.6667, 0.3333, 0.3907], ["Si", 0.8333, 0.6667, 0.3907], ["Si", 0.8333, 0.1667, 0.3907], ["C", 0.1667, 0.6667, 0.3765], ["C", 0.3333, 0.0, 0.3765], ["C", 0.1667, 0.1667, 0.3765], ["C", 0.3333, 0.5, 0.3765], ["C", 0.5, 0.8333, 0.3765], ["C", 0.5, 0.3333, 0.3765], ["C", 0.6667, 0.6667, 0.3765], ["C", 0.8333, 0.0, 0.3765], ["C", 0.6667, 0.1667, 0.3765], ["C", 0.8333, 0.5, 0.3765], ["C", 0.0, 0.8333, 0.3765], ["C", 0.0, 0.3333, 0.3765], ["H", 0.1667, 0.6667, 0.3524], ["H", 0.3333, 0.0, 0.3524], ["H", 0.1667, 0.1667, 0.3524], ["H", 0.3333, 0.5, 0.3524], ["H", 0.5, 0.8333, 0.3524], ["H", 0.5, 0.3333, 0.3524], ["H", 0.6667, 0.6667, 0.3524], ["H", 0.8333, 0.0, 0.3524], ["H", 0.6667, 0.1667, 0.3524], ["H", 0.8333, 0.5, 0.3524], ["H", 0.0, 0.8333, 0.3524], ["H", 0.0, 0.3333, 0.3524], ["Si", 0.9971, 0.5056, 0.0004], ["Si", 0.1671, 0.8425, 0.9967], ["Si", 0.9986, 0.0036, 0.0012], ["Si", 0.164, 0.3452, 0.9978], ["Si", 0.3372, 0.6723, 0.9987], ["Si", 0.3399, 0.1789, 0.0012], ["Si", 0.5029, 0.5095, 0.0009], ["Si", 0.6666, 0.8408, 0.0008], ["Si", 0.4965, 0.9993, 0.9984], ["Si", 0.6688, 0.3417, 0.0027], ["Si", 0.8361, 0.6712, 0.0018], ["Si", 0.8297, 0.1736, 0.9966], ["C", 0.1682, 0.6734, 0.0118], ["C", 0.3331, 0.006, 0.0132], ["C", 0.1674, 0.1749, 0.0124], ["C", 0.3341, 0.5051, 0.0136], ["C", 0.4996, 0.8372, 0.0148], ["C", 0.5035, 0.3434, 0.0158], ["C", 0.6697, 0.6741, 0.0143], ["C", 0.8336, 0.0075, 0.0136], ["C", 0.663, 0.1695, 0.0133], ["C", 0.8349, 0.5055, 0.0158], ["C", 0.002, 0.838, 0.0143], ["C", 0.9967, 0.3383, 0.0136], ["Si", 0.1674, 0.6682, 0.0557], ["Si", 0.3332, 0.0005, 0.0561], ["Si", 0.1667, 0.1685, 0.0562], ["Si", 0.3331, 0.5008, 0.0564], ["Si", 0.4997, 0.834, 0.0568], ["Si", 0.5004, 0.3348, 0.0577], ["Si", 0.667, 0.668, 0.057], ["Si", 0.8332, 0.0018, 0.0564], ["Si", 0.6661, 0.1665, 0.0562], ["Si", 0.8339, 0.5006, 0.0577], ["Si", 0.001, 0.8341, 0.0568], ["Si", 0.9992, 0.3338, 0.0561], ["C", 0.1667, 0.5, 0.0708], ["C", 0.3333, 0.8333, 0.0708], ["C", 0.1667, 1.0, 0.0708], ["C", 0.3333, 0.3333, 0.0708], ["C", 0.5, 0.6667, 0.0708], ["C", 0.5, 0.1667, 0.0708], ["C", 0.6667, 0.5, 0.0708], ["C", 0.8333, 0.8333, 0.0708], ["C", 0.6667, 1.0, 0.0708], ["C", 0.8333, 0.3333, 0.0708], ["C", 0.0, 0.6667, 0.0708], ["C", 0.0, 0.1667, 0.0708], ["Si", 0.1667, 0.5, 0.1135], ["Si", 0.3333, 0.8333, 0.1135], ["Si", 0.1667, 1.0, 0.1135], ["Si", 0.3333, 0.3333, 0.1135], ["Si", 0.5, 0.6667, 0.1135], ["Si", 0.5, 0.1667, 0.1135], ["Si", 0.6667, 0.5, 0.1135], ["Si", 0.8333, 0.8333, 0.1135], ["Si", 0.6667, 1.0, 0.1135], ["Si", 0.8333, 0.3333, 0.1135], ["Si", 0.0, 0.6667, 0.1135], ["Si", 0.0, 0.1667, 0.1135], ["C", 0.1667, 0.6667, 0.1277], ["C", 0.3333, 0.0, 0.1277], ["C", 0.1667, 0.1667, 0.1277], ["C", 0.3333, 0.5, 0.1277], ["C", 0.5, 0.8333, 0.1277], ["C", 0.5, 0.3333, 0.1277], ["C", 0.6667, 0.6667, 0.1277], ["C", 0.8333, 0.0, 0.1277], ["C", 0.6667, 0.1667, 0.1277], ["C", 0.8333, 0.5, 0.1277], ["C", 0.0, 0.8333, 0.1277], ["C", 0.0, 0.3333, 0.1277], ["Si", 0.1667, 0.6667, 0.1703], ["Si", 0.3333, 0.0, 0.1703], ["Si", 0.1667, 0.1667, 0.1703], ["Si", 0.3333, 0.5, 0.1703], ["Si", 0.5, 0.8333, 0.1703], ["Si", 0.5, 0.3333, 0.1703], ["Si", 0.6667, 0.6667, 0.1703], ["Si", 0.8333, 0.0, 0.1703], ["Si", 0.6667, 0.1667, 0.1703], ["Si", 0.8333, 0.5, 0.1703], ["Si", 0.0, 0.8333, 0.1703], ["Si", 0.0, 0.3333, 0.1703], ["C", 1.0, 0.5, 0.1843], ["C", 0.1667, 0.8333, 0.1843], ["C", 0.0, 0.0, 0.1843], ["C", 0.1667, 0.3333, 0.1843], ["C", 0.3333, 0.6667, 0.1843], ["C", 0.3333, 0.1667, 0.1843], ["C", 0.5, 0.5, 0.1843], ["C", 0.6667, 0.8333, 0.1843], ["C", 0.5, 1.0, 0.1843], ["C", 0.6667, 0.3333, 0.1843], ["C", 0.8333, 0.6667, 0.1843], ["C", 0.8333, 0.1667, 0.1843], ["Si", 1.0, 0.5, 0.227], ["Si", 0.1667, 0.8333, 0.227], ["Si", 0.0, 0.0, 0.227], ["Si", 0.1667, 0.3333, 0.227], ["Si", 0.3333, 0.6667, 0.227], ["Si", 0.3333, 0.1667, 0.227], ["Si", 0.5, 0.5, 0.227], ["Si", 0.6667, 0.8333, 0.227], ["Si", 0.5, 1.0, 0.227], ["Si", 0.6667, 0.3333, 0.227], ["Si", 0.8333, 0.6667, 0.227], ["Si", 0.8333, 0.1667, 0.227], ["C", 0.1667, 0.6667, 0.2412], ["C", 0.3333, 0.0, 0.2412], ["C", 0.1667, 0.1667, 0.2412], ["C", 0.3333, 0.5, 0.2412], ["C", 0.5, 0.8333, 0.2412], ["C", 0.5, 0.3333, 0.2412], ["C", 0.6667, 0.6667, 0.2412], ["C", 0.8333, 0.0, 0.2412], ["C", 0.6667, 0.1667, 0.2412], ["C", 0.8333, 0.5, 0.2412], ["C", 0.0, 0.8333, 0.2412], ["C", 0.0, 0.3333, 0.2412], ["H", 0.1667, 0.6667, 0.2654], ["H", 0.3333, 0.0, 0.2654], ["H", 0.1667, 0.1667, 0.2654], ["H", 0.3333, 0.5, 0.2654], ["H", 0.5, 0.8333, 0.2654], ["H", 0.5, 0.3333, 0.2654], ["H", 0.6667, 0.6667, 0.2654], ["H", 0.8333, 0.0, 0.2654], ["H", 0.6667, 0.1667, 0.2654], ["H", 0.8333, 0.5, 0.2654], ["H", 0.0, 0.8333, 0.2654], ["H", 0.0, 0.3333, 0.2654], ["N", 0.4811, 0.9742, 0.9598], ["Be", 0.8142, 0.0446, 0.8687], ["Be", 0.3346, 0.1961, 0.7246], ["Be", 0.6515, 0.9728, 0.667], ["La", 0.6393, 0.1757, 0.9299], ["Be", 0.6558, 0.419, 0.8396], ["Be", 0.6904, 0.4562, 0.7343], ["La", 0.9227, 0.0833, 0.709], ["O", 0.3512, 0.7956, 0.8391], ["Be", 0.4622, 0.7756, 0.8192], ["Be", 0.4663, 0.2179, 0.7772], ["Be", 0.9556, 0.9536, 0.8822], ["O", 0.7877, 0.8003, 0.7842], ["Be", 0.6076, 0.1845, 0.7223], ["N", 0.4748, 0.091, 0.8544], ["Be", 0.8265, 0.5109, 0.9485], ["Be", 0.6416, 0.1712, 0.8637], ["O", 0.4873, 0.6443, 0.8295], ["O", 0.6749, 0.3717, 0.965], ["O", 0.0873, 0.8348, 0.7458], ["O", 0.5192, 0.7887, 0.9137], ["O", 0.3329, 0.1602, 0.6532], ["O", 0.987, 0.1221, 0.8753], ["N", 0.4404, 0.133, 0.7072], ["N", 0.6079, 0.5072, 0.8643], ["O", 0.5162, 0.5092, 0.9632], ["Be", 0.079, 0.4605, 0.9468], ["Be", 0.464, 0.1643, 0.6719], ["O", 0.6219, 0.4519, 0.7044], ["N", 0.9972, 0.4724, 0.8135], ["Be", 0.6322, 0.9026, 0.8942], ["Be", 0.4744, 0.9302, 0.7772], ["O", 0.3814, 0.2183, 0.9652], ["O", 0.7655, 0.2697, 0.7058], ["O", 0.0406, 0.0428, 0.6553], ["O", 0.6348, 0.3199, 0.7591], ["O", 0.5121, 0.3489, 0.9183], ["Be", 0.5062, 0.1549, 0.8222], ["Be", 0.1908, 0.2025, 0.668], ["O", 0.0122, 0.9393, 0.8473], ["O", 0.8116, 0.0139, 0.8341], ["La", 0.2935, 0.1548, 0.8722], ["O", 0.0652, 0.1944, 0.8123], ["O", 0.6912, 0.0677, 0.8837], ["La", 0.3347, 0.4942, 0.9214], ["N", 0.5641, 0.0249, 0.7439], ["Be", 0.4113, 0.5662, 0.7356], ["O", 0.3489, 0.5111, 0.7044], ["O", 0.996, 0.897, 0.9117], ["N", 0.7996, 0.2039, 0.7941], ["N", 0.3323, 0.7564, 0.7832], ["O", 0.7907, 0.6139, 0.7448], ["Be", 0.9322, 0.5881, 0.6729], ["O", 0.3287, 0.8341, 0.7047], ["N", 0.8198, 0.1771, 0.9586], ["O", 0.3577, 0.6789, 0.9618], ["La", 0.2104, 0.4603, 0.8208], ["Be", 0.6466, 0.1532, 0.772], ["Be", 0.3123, 0.3421, 0.7653], ["O", 0.8412, 0.6582, 0.9646], ["N", 0.5404, 0.7341, 0.746], ["O", 0.7674, 0.8818, 0.885], ["O", 0.7953, 0.1493, 0.6554], ["La", 0.6662, 0.6981, 0.6947], ["O", 0.4985, 0.9756, 0.6546], ["N", 0.154, 0.3709, 0.96], ["Be", 0.9166, 0.3799, 0.7838], ["La", 0.0911, 0.9939, 0.7809], ["N", 0.9558, 0.4549, 0.6577], ["La", 0.9932, 0.1621, 0.9302], ["O", 0.6719, 0.8476, 0.6516], ["Be", 0.498, 0.8251, 0.9492], ["Be", 0.0633, 0.9215, 0.9448], ["Be", 0.3563, 0.9218, 0.8573], ["Be", 0.6733, 0.4091, 0.7909], ["O", 0.9908, 0.6567, 0.7032], ["N", 0.3232, 0.2043, 0.762], ["Be", 0.579, 0.4199, 0.6721], ["Be", 0.4022, 0.6638, 0.7713], ["Be", 0.8385, 0.4996, 0.8748], ["O", 0.486, 0.0813, 0.7911], ["O", 0.9919, 0.9884, 0.964], ["N", 0.1671, 0.8637, 0.9576], ["N", 0.1831, 0.3545, 0.6562], ["Be", 0.429, 0.9838, 0.7197], ["O", 0.3433, 0.6661, 0.6547], ["O", 0.2059, 0.8835, 0.8701], ["La", 0.148, 0.9314, 0.6923], ["O", 0.6308, 0.3036, 0.6555], ["O", 0.947, 0.4285, 0.7515], ["N", 0.8074, 0.5227, 0.9107], ["La", 0.7283, 0.7253, 0.9288], ["Be", 0.528, 0.3721, 0.9539], ["O", 0.8432, 0.6494, 0.6552], ["O", 0.3124, 0.4063, 0.8618], ["Be", 0.7286, 0.0442, 0.8104], ["Be", 0.0664, 0.3996, 0.6712], ["O", 0.5395, 0.3113, 0.812], ["Be", 0.6549, 0.8115, 0.7745], ["O", 0.9491, 0.6487, 0.8574], ["Be", 0.4675, 0.5157, 0.8528], ["O", 0.9768, 0.5086, 0.9623], ["O", 0.9565, 0.0964, 0.7597], ["Be", 0.3543, 0.5095, 0.6681], ["N", 0.1997, 0.1961, 0.7052], ["Be", 0.9558, 0.6033, 0.8204], ["Be", 0.853, 0.3406, 0.8284], ["O", 0.1059, 0.7868, 0.813], ["Be", 0.6362, 0.4485, 0.8965], ["O", 0.6677, 0.9345, 0.7003], ["Be", 0.9156, 0.3572, 0.7215], ["O", 0.6525, 0.8348, 0.9638], ["Be", 0.9445, 0.1713, 0.7875], ["N", 0.7523, 0.3426, 0.8554], ["N", 0.782, 0.5578, 0.8059], ["O", 0.1248, 0.5082, 0.9137], ["Be", 0.2474, 0.7767, 0.8114], ["O", 0.3613, 0.0662, 0.9178], ["La", 0.0868, 0.7054, 0.9095], ["Be", 0.2072, 0.3545, 0.7066], ["N", 0.3147, 0.487, 0.7663], ["Be", 0.7903, 0.2943, 0.6703], ["Be", 0.7889, 0.6574, 0.7776], ["Be", 0.3392, 0.8096, 0.6694], ["Be", 0.3348, 0.968, 0.946], ["Be", 0.9311, 0.7324, 0.7274], ["O", 0.2339, 0.2257, 0.9159], ["O", 0.5999, 0.9005, 0.7974], ["La", 0.7517, 0.7335, 0.8374], ["Be", 0.3495, 0.1972, 0.9308], ["N", 0.5026, 0.5004, 0.6559], ["O", 0.2036, 0.8225, 0.6531], ["La", 0.1541, 0.652, 0.7416], ["Be", 0.5828, 0.8943, 0.7298], ["Be", 0.9835, 0.0861, 0.8394], ["O", 0.9061, 0.8556, 0.7098], ["O", 0.0531, 0.3622, 0.7058], ["Be", 0.075, 0.8182, 0.8474]]}, "structure_after_r2scan": {"lattice_angstrom": [[9.228, 5.328, 0.0], [-9.228, 5.328, 0.0], [0.0, 0.0, 44.362]], "sites_fractional": [["Si", 0.9886, 0.4854, 0.6191], ["Si", 0.1705, 0.8245, 0.6169], ["Si", 0.0058, 0.0029, 0.6189], ["Si", 0.1693, 0.3339, 0.6181], ["Si", 0.3323, 0.6607, 0.6172], ["Si", 0.3325, 0.1615, 0.616], ["Si", 0.5007, 0.4967, 0.6182], ["Si", 0.6665, 0.83, 0.6158], ["Si", 0.4993, 0.9961, 0.6168], ["Si", 0.66, 0.3267, 0.6167], ["Si", 0.8346, 0.6615, 0.6186], ["Si", 0.8283, 0.1592, 0.6179], ["C", 0.1612, 0.6549, 0.6038], ["C", 0.3332, 0.995, 0.603], ["C", 0.1687, 0.1666, 0.6033], ["C", 0.335, 0.4983, 0.603], ["C", 0.4978, 0.8297, 0.603], ["C", 0.4979, 0.329, 0.6029], ["C", 0.6692, 0.6641, 0.6039], ["C", 0.836, 0.9978, 0.6039], ["C", 0.6651, 0.1631, 0.6031], ["C", 0.8287, 0.4939, 0.6036], ["C", 0.003, 0.8317, 0.6055], ["C", 0.9972, 0.3256, 0.6042], ["Si", 0.1651, 0.6636, 0.5612], ["Si", 0.3335, 0.9991, 0.5606], ["Si", 0.1669, 0.167, 0.5609], ["Si", 0.3336, 0.4998, 0.5609], ["Si", 0.499, 0.8326, 0.5607], ["Si", 0.4997, 0.3329, 0.5607], ["Si", 0.6673, 0.666, 0.5612], ["Si", 0.8347, 0.0004, 0.5611], ["Si", 0.6665, 0.1663, 0.5607], ["Si", 0.8324, 0.4989, 0.5611], ["Si", 0.0004, 0.8333, 0.5617], ["Si", 0.9995, 0.3319, 0.5614], ["C", 0.1667, 0.5, 0.5469], ["C", 0.3333, 0.8333, 0.5469], ["C", 0.1667, 1.0, 0.5469], ["C", 0.3333, 0.3333, 0.5469], ["C", 0.5, 0.6667, 0.5469], ["C", 0.5, 0.1667, 0.5469], ["C", 0.6667, 0.5, 0.5469], ["C", 0.8333, 0.8333, 0.5469], ["C", 0.6667, 1.0, 0.5469], ["C", 0.8333, 0.3333, 0.5469], ["C", 0.0, 0.6667, 0.5469], ["C", 0.0, 0.1667, 0.5469], ["Si", 0.1667, 0.5, 0.5042], ["Si", 0.3333, 0.8333, 0.5042], ["Si", 0.1667, 1.0, 0.5042], ["Si", 0.3333, 0.3333, 0.5042], ["Si", 0.5, 0.6667, 0.5042], ["Si", 0.5, 0.1667, 0.5042], ["Si", 0.6667, 0.5, 0.5042], ["Si", 0.8333, 0.8333, 0.5042], ["Si", 0.6667, 1.0, 0.5042], ["Si", 0.8333, 0.3333, 0.5042], ["Si", 0.0, 0.6667, 0.5042], ["Si", 0.0, 0.1667, 0.5042], ["C", 0.1667, 0.6667, 0.49], ["C", 0.3333, 0.0, 0.49], ["C", 0.1667, 0.1667, 0.49], ["C", 0.3333, 0.5, 0.49], ["C", 0.5, 0.8333, 0.49], ["C", 0.5, 0.3333, 0.49], ["C", 0.6667, 0.6667, 0.49], ["C", 0.8333, 0.0, 0.49], ["C", 0.6667, 0.1667, 0.49], ["C", 0.8333, 0.5, 0.49], ["C", 0.0, 0.8333, 0.49], ["C", 0.0, 0.3333, 0.49], ["Si", 0.1667, 0.6667, 0.4475], ["Si", 0.3333, 0.0, 0.4475], ["Si", 0.1667, 0.1667, 0.4475], ["Si", 0.3333, 0.5, 0.4475], ["Si", 0.5, 0.8333, 0.4475], ["Si", 0.5, 0.3333, 0.4475], ["Si", 0.6667, 0.6667, 0.4475], ["Si", 0.8333, 0.0, 0.4475], ["Si", 0.6667, 0.1667, 0.4475], ["Si", 0.8333, 0.5, 0.4475], ["Si", 0.0, 0.8333, 0.4475], ["Si", 0.0, 0.3333, 0.4475], ["C", 1.0, 0.5, 0.4334], ["C", 0.1667, 0.8333, 0.4334], ["C", 0.0, 0.0, 0.4334], ["C", 0.1667, 0.3333, 0.4334], ["C", 0.3333, 0.6667, 0.4334], ["C", 0.3333, 0.1667, 0.4334], ["C", 0.5, 0.5, 0.4334], ["C", 0.6667, 0.8333, 0.4334], ["C", 0.5, 1.0, 0.4334], ["C", 0.6667, 0.3333, 0.4334], ["C", 0.8333, 0.6667, 0.4334], ["C", 0.8333, 0.1667, 0.4334], ["Si", 1.0, 0.5, 0.3907], ["Si", 0.1667, 0.8333, 0.3907], ["Si", 0.0, 0.0, 0.3907], ["Si", 0.1667, 0.3333, 0.3907], ["Si", 0.3333, 0.6667, 0.3907], ["Si", 0.3333, 0.1667, 0.3907], ["Si", 0.5, 0.5, 0.3907], ["Si", 0.6667, 0.8333, 0.3907], ["Si", 0.5, 1.0, 0.3907], ["Si", 0.6667, 0.3333, 0.3907], ["Si", 0.8333, 0.6667, 0.3907], ["Si", 0.8333, 0.1667, 0.3907], ["C", 0.1667, 0.6667, 0.3765], ["C", 0.3333, 0.0, 0.3765], ["C", 0.1667, 0.1667, 0.3765], ["C", 0.3333, 0.5, 0.3765], ["C", 0.5, 0.8333, 0.3765], ["C", 0.5, 0.3333, 0.3765], ["C", 0.6667, 0.6667, 0.3765], ["C", 0.8333, 0.0, 0.3765], ["C", 0.6667, 0.1667, 0.3765], ["C", 0.8333, 0.5, 0.3765], ["C", 0.0, 0.8333, 0.3765], ["C", 0.0, 0.3333, 0.3765], ["H", 0.1667, 0.6667, 0.3524], ["H", 0.3333, 0.0, 0.3524], ["H", 0.1667, 0.1667, 0.3524], ["H", 0.3333, 0.5, 0.3524], ["H", 0.5, 0.8333, 0.3524], ["H", 0.5, 0.3333, 0.3524], ["H", 0.6667, 0.6667, 0.3524], ["H", 0.8333, 0.0, 0.3524], ["H", 0.6667, 0.1667, 0.3524], ["H", 0.8333, 0.5, 0.3524], ["H", 0.0, 0.8333, 0.3524], ["H", 0.0, 0.3333, 0.3524], ["Si", 0.997, 0.5036, 0.0009], ["Si", 0.1662, 0.8396, 0.9972], ["Si", 0.9981, 0.0007, 0.0014], ["Si", 0.1629, 0.3412, 0.9983], ["Si", 0.3358, 0.6691, 0.9992], ["Si", 0.3388, 0.1756, 0.0015], ["Si", 0.5015, 0.5065, 0.0013], ["Si", 0.6658, 0.8381, 0.0011], ["Si", 0.4957, 0.9962, 0.9987], ["Si", 0.6679, 0.339, 0.0031], ["Si", 0.8355, 0.6685, 0.0021], ["Si", 0.8301, 0.172, 0.9969], ["C", 0.1675, 0.6712, 0.0122], ["C", 0.3326, 0.0036, 0.0135], ["C", 0.1668, 0.1717, 0.0127], ["C", 0.3331, 0.5024, 0.014], ["C", 0.499, 0.8346, 0.015], ["C", 0.5025, 0.3407, 0.016], ["C", 0.669, 0.6716, 0.0144], ["C", 0.8332, 0.0053, 0.0136], ["C", 0.6629, 0.1674, 0.0133], ["C", 0.8342, 0.5032, 0.0161], ["C", 0.0009, 0.8356, 0.0145], ["C", 0.9964, 0.3365, 0.014], ["Si", 0.1672, 0.6678, 0.0559], ["Si", 0.333, 0.0001, 0.0562], ["Si", 0.1666, 0.1679, 0.0562], ["Si", 0.333, 0.5002, 0.0565], ["Si", 0.4996, 0.8335, 0.0569], ["Si", 0.5003, 0.3345, 0.0577], ["Si", 0.667, 0.6675, 0.057], ["Si", 0.8331, 0.0014, 0.0564], ["Si", 0.6659, 0.1661, 0.0562], ["Si", 0.8338, 0.5003, 0.0578], ["Si", 0.0007, 0.8336, 0.0569], ["Si", 0.999, 0.3334, 0.0563], ["C", 0.1667, 0.5, 0.0708], ["C", 0.3333, 0.8333, 0.0708], ["C", 0.1667, 1.0, 0.0708], ["C", 0.3333, 0.3333, 0.0708], ["C", 0.5, 0.6667, 0.0708], ["C", 0.5, 0.1667, 0.0708], ["C", 0.6667, 0.5, 0.0708], ["C", 0.8333, 0.8333, 0.0708], ["C", 0.6667, 1.0, 0.0708], ["C", 0.8333, 0.3333, 0.0708], ["C", 0.0, 0.6667, 0.0708], ["C", 0.0, 0.1667, 0.0708], ["Si", 0.1667, 0.5, 0.1135], ["Si", 0.3333, 0.8333, 0.1135], ["Si", 0.1667, 1.0, 0.1135], ["Si", 0.3333, 0.3333, 0.1135], ["Si", 0.5, 0.6667, 0.1135], ["Si", 0.5, 0.1667, 0.1135], ["Si", 0.6667, 0.5, 0.1135], ["Si", 0.8333, 0.8333, 0.1135], ["Si", 0.6667, 1.0, 0.1135], ["Si", 0.8333, 0.3333, 0.1135], ["Si", 0.0, 0.6667, 0.1135], ["Si", 0.0, 0.1667, 0.1135], ["C", 0.1667, 0.6667, 0.1277], ["C", 0.3333, 0.0, 0.1277], ["C", 0.1667, 0.1667, 0.1277], ["C", 0.3333, 0.5, 0.1277], ["C", 0.5, 0.8333, 0.1277], ["C", 0.5, 0.3333, 0.1277], ["C", 0.6667, 0.6667, 0.1277], ["C", 0.8333, 0.0, 0.1277], ["C", 0.6667, 0.1667, 0.1277], ["C", 0.8333, 0.5, 0.1277], ["C", 0.0, 0.8333, 0.1277], ["C", 0.0, 0.3333, 0.1277], ["Si", 0.1667, 0.6667, 0.1703], ["Si", 0.3333, 0.0, 0.1703], ["Si", 0.1667, 0.1667, 0.1703], ["Si", 0.3333, 0.5, 0.1703], ["Si", 0.5, 0.8333, 0.1703], ["Si", 0.5, 0.3333, 0.1703], ["Si", 0.6667, 0.6667, 0.1703], ["Si", 0.8333, 0.0, 0.1703], ["Si", 0.6667, 0.1667, 0.1703], ["Si", 0.8333, 0.5, 0.1703], ["Si", 0.0, 0.8333, 0.1703], ["Si", 0.0, 0.3333, 0.1703], ["C", 1.0, 0.5, 0.1843], ["C", 0.1667, 0.8333, 0.1843], ["C", 0.0, 0.0, 0.1843], ["C", 0.1667, 0.3333, 0.1843], ["C", 0.3333, 0.6667, 0.1843], ["C", 0.3333, 0.1667, 0.1843], ["C", 0.5, 0.5, 0.1843], ["C", 0.6667, 0.8333, 0.1843], ["C", 0.5, 1.0, 0.1843], ["C", 0.6667, 0.3333, 0.1843], ["C", 0.8333, 0.6667, 0.1843], ["C", 0.8333, 0.1667, 0.1843], ["Si", 1.0, 0.5, 0.227], ["Si", 0.1667, 0.8333, 0.227], ["Si", 0.0, 0.0, 0.227], ["Si", 0.1667, 0.3333, 0.227], ["Si", 0.3333, 0.6667, 0.227], ["Si", 0.3333, 0.1667, 0.227], ["Si", 0.5, 0.5, 0.227], ["Si", 0.6667, 0.8333, 0.227], ["Si", 0.5, 1.0, 0.227], ["Si", 0.6667, 0.3333, 0.227], ["Si", 0.8333, 0.6667, 0.227], ["Si", 0.8333, 0.1667, 0.227], ["C", 0.1667, 0.6667, 0.2412], ["C", 0.3333, 0.0, 0.2412], ["C", 0.1667, 0.1667, 0.2412], ["C", 0.3333, 0.5, 0.2412], ["C", 0.5, 0.8333, 0.2412], ["C", 0.5, 0.3333, 0.2412], ["C", 0.6667, 0.6667, 0.2412], ["C", 0.8333, 0.0, 0.2412], ["C", 0.6667, 0.1667, 0.2412], ["C", 0.8333, 0.5, 0.2412], ["C", 0.0, 0.8333, 0.2412], ["C", 0.0, 0.3333, 0.2412], ["H", 0.1667, 0.6667, 0.2654], ["H", 0.3333, 0.0, 0.2654], ["H", 0.1667, 0.1667, 0.2654], ["H", 0.3333, 0.5, 0.2654], ["H", 0.5, 0.8333, 0.2654], ["H", 0.5, 0.3333, 0.2654], ["H", 0.6667, 0.6667, 0.2654], ["H", 0.8333, 0.0, 0.2654], ["H", 0.6667, 0.1667, 0.2654], ["H", 0.8333, 0.5, 0.2654], ["H", 0.0, 0.8333, 0.2654], ["H", 0.0, 0.3333, 0.2654], ["N", 0.4797, 0.9695, 0.9601], ["Be", 0.8081, 0.0297, 0.8691], ["Be", 0.3314, 0.1813, 0.724], ["Be", 0.6486, 0.9731, 0.6674], ["La", 0.637, 0.1709, 0.9298], ["Be", 0.6562, 0.4085, 0.839], ["Be", 0.6783, 0.4386, 0.7344], ["La", 0.9173, 0.0754, 0.7079], ["O", 0.3462, 0.7807, 0.8396], ["Be", 0.4556, 0.7589, 0.8193], ["Be", 0.4572, 0.1985, 0.7771], ["Be", 0.951, 0.9399, 0.8824], ["O", 0.78, 0.7812, 0.7849], ["Be", 0.5973, 0.1641, 0.7217], ["N", 0.4704, 0.0755, 0.8551], ["Be", 0.8237, 0.5028, 0.9493], ["Be", 0.6375, 0.1568, 0.8641], ["O", 0.4835, 0.6309, 0.8305], ["O", 0.6729, 0.367, 0.9655], ["O", 0.0757, 0.8158, 0.7468], ["O", 0.5129, 0.7771, 0.9143], ["O", 0.3309, 0.1507, 0.6536], ["O", 0.9808, 0.1068, 0.8753], ["N", 0.4299, 0.1113, 0.7068], ["N", 0.6049, 0.494, 0.8647], ["O", 0.5136, 0.5043, 0.9635], ["Be", 0.0674, 0.4441, 0.9472], ["Be", 0.4531, 0.1191, 0.6704], ["O", 0.6053, 0.4351, 0.7052], ["N", 0.9925, 0.456, 0.8138], ["Be", 0.6252, 0.8887, 0.8943], ["Be", 0.4669, 0.9135, 0.7776], ["O", 0.381, 0.2134, 0.9654], ["O", 0.7561, 0.2573, 0.7057], ["O", 0.0362, 0.033, 0.6558], ["O", 0.6233, 0.3025, 0.7596], ["O", 0.5091, 0.3435, 0.919], ["Be", 0.4986, 0.1388, 0.8226], ["Be", 0.1905, 0.1908, 0.6679], ["O", 0.0058, 0.9234, 0.8478], ["O", 0.8036, 0.9988, 0.8346], ["La", 0.2884, 0.1411, 0.8728], ["O", 0.0556, 0.1773, 0.8122], ["O", 0.6877, 0.0549, 0.8847], ["La", 0.3285, 0.4857, 0.9223], ["N", 0.5535, 0.0078, 0.7444], ["Be", 0.4081, 0.5515, 0.7353], ["O", 0.3432, 0.5002, 0.7042], ["O", 0.9906, 0.8863, 0.9122], ["N", 0.7896, 0.1887, 0.7948], ["N", 0.3263, 0.7373, 0.7841], ["O", 0.7811, 0.5951, 0.7454], ["Be", 0.9271, 0.5809, 0.6727], ["O", 0.3133, 0.8116, 0.7055], ["N", 0.8217, 0.1778, 0.9585], ["O", 0.3557, 0.674, 0.9624], ["La", 0.207, 0.4442, 0.8204], ["Be", 0.6377, 0.1372, 0.7722], ["Be", 0.3042, 0.3251, 0.7637], ["O", 0.8409, 0.6533, 0.9649], ["N", 0.536, 0.7198, 0.7458], ["O", 0.761, 0.8677, 0.8855], ["O", 0.7957, 0.1461, 0.6556], ["La", 0.6596, 0.6866, 0.6937], ["O", 0.5038, 0.0009, 0.655], ["N", 0.1507, 0.3626, 0.9604], ["Be", 0.907, 0.3632, 0.784], ["La", 0.0779, 0.9781, 0.78], ["N", 0.9547, 0.4515, 0.6578], ["La", 0.9901, 0.1545, 0.9297], ["O", 0.6647, 0.8455, 0.652], ["Be", 0.4954, 0.8186, 0.9496], ["Be", 0.0605, 0.9148, 0.9451], ["Be", 0.3509, 0.9062, 0.8578], ["Be", 0.66, 0.3906, 0.7909], ["O", 0.9799, 0.6425, 0.7039], ["N", 0.3153, 0.1863, 0.7619], ["Be", 0.5655, 0.3989, 0.6726], ["Be", 0.3974, 0.6481, 0.7709], ["Be", 0.8356, 0.4856, 0.8753], ["O", 0.4774, 0.0641, 0.7916], ["O", 0.9904, 0.9846, 0.9641], ["N", 0.166, 0.8593, 0.958], ["N", 0.1795, 0.3453, 0.6572], ["Be", 0.4174, 0.9629, 0.72], ["O", 0.3338, 0.6565, 0.6551], ["O", 0.2007, 0.8687, 0.8707], ["La", 0.1357, 0.9175, 0.6928], ["O", 0.6392, 0.3077, 0.6552], ["O", 0.9344, 0.411, 0.7518], ["N", 0.8041, 0.5102, 0.9115], ["La", 0.7248, 0.7172, 0.9297], ["Be", 0.5264, 0.3673, 0.9544], ["O", 0.8443, 0.6506, 0.6556], ["O", 0.3079, 0.3897, 0.8616], ["Be", 0.7196, 0.0277, 0.8108], ["Be", 0.0607, 0.3915, 0.6711], ["O", 0.5303, 0.2941, 0.8128], ["Be", 0.6505, 0.7969, 0.7744], ["O", 0.9443, 0.6335, 0.8577], ["Be", 0.4637, 0.5005, 0.8531], ["O", 0.9759, 0.5043, 0.9629], ["O", 0.9412, 0.0806, 0.7594], ["Be", 0.3496, 0.4964, 0.6681], ["N", 0.1947, 0.1844, 0.7054], ["Be", 0.9513, 0.5869, 0.8208], ["Be", 0.8465, 0.3247, 0.8286], ["O", 0.1001, 0.7701, 0.8135], ["Be", 0.6337, 0.4392, 0.897], ["O", 0.6615, 0.9278, 0.7006], ["Be", 0.9062, 0.3454, 0.7211], ["O", 0.6506, 0.8306, 0.9641], ["Be", 0.9341, 0.1562, 0.7876], ["N", 0.7492, 0.3279, 0.8563], ["N", 0.773, 0.5366, 0.8068], ["O", 0.1136, 0.4907, 0.914], ["Be", 0.2413, 0.7602, 0.812], ["O", 0.3601, 0.0604, 0.9182], ["La", 0.0803, 0.6929, 0.9106], ["Be", 0.2011, 0.3435, 0.7046], ["N", 0.3121, 0.4726, 0.7661], ["Be", 0.7825, 0.2898, 0.6698], ["Be", 0.7813, 0.6378, 0.7783], ["Be", 0.3008, 0.7692, 0.6715], ["Be", 0.3329, 0.9619, 0.9462], ["Be", 0.9206, 0.7159, 0.7281], ["O", 0.2298, 0.215, 0.9164], ["O", 0.5934, 0.8844, 0.7976], ["La", 0.7467, 0.719, 0.8378], ["Be", 0.3486, 0.1915, 0.9311], ["N", 0.4978, 0.4906, 0.6563], ["O", 0.1964, 0.8124, 0.6534], ["La", 0.1426, 0.6341, 0.7433], ["Be", 0.5771, 0.8807, 0.7301], ["Be", 0.9767, 0.0699, 0.8393], ["O", 0.8973, 0.8436, 0.7115], ["O", 0.0464, 0.3536, 0.7058], ["Be", 0.07, 0.8023, 0.8478]]}, "definitions": "The barrier for holes is the channel's valence edge less the insulator's, and that for electrons is the insulator's conduction edge less the channel's. By our own rule, the glass's valence edge passes over one filled level for every 20 anions, which in oxides usually puts it 0.2 to 0.7 eV under the highest, and with nitrogen can put it further. Its conduction edge passes over up to as many empty levels that are spread over fewer than ten atoms.", "run_times": ["r²SCAN and HSE06 on the channel's crystal (8 atoms): 8 s on 16 vCPUs (Intel Xeon).", "melt, quench and vibrations of the glass with PET-MAD, 6 runs (137 atoms): 2,754 to 4,425 s each on 4 vCPUs (AMD EPYC).", "r²SCAN relaxation of the glass in the DFT code, 6 runs (137 atoms): 261 to 776 s each on 16 vCPUs (Intel Xeon).", "levels of the glass in the DFT code, once with HSE06 and twice with dielectric-dependent PBE0, 6 runs (137 atoms): 295 to 473 s each on 16 vCPUs (Intel Xeon).", "melt and quench of the insulator on the channel with PET-MAD, 10 runs (306 atoms): 993 to 2,965 s each on 16 vCPUs (AMD EPYC, Intel Xeon).", "r²SCAN relaxation of the stack in the DFT code, 10 runs (402 atoms): 225 to 844 s each on 16 vCPUs (Intel Xeon)."]}